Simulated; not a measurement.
{"formula": "Ca2Pt6AlB", "space_group": "R-3m", "property": "plasma frequency and Fermi velocity", "method": {"name": "r²SCAN", "program": "The DFT code and BoltzTraP2 26.3.1", "known_error": "In our tests on 28 metals, its plasma frequencies missed the measured ones by 13% in the median and were mostly too high, most of all in the magnets Fe and FeSn, at 1.7 and 2.6 times the measured."}, "notes": ["BoltzTraP2 interpolated the bands from 165 irreducible k-points. The sums over the Fermi surface are at 300 K, without spin–orbit coupling. The plasma frequency is Drude's, unscreened. All electrons are taken to have one mean free path λ, which isn't calculated. Correlations that make electrons heavier are left out."], "values": {"plasma_frequency_eV": 3.96, "rms_fermi_velocity_1e5_m_per_s": 5.17, "resistivity_times_mean_free_path_1e-16_ohm_m2": 17.0, "lowest_plasma_frequency_eV": 3.81, "highest_plasma_frequency_eV": 4.03, "resistivity_times_mean_free_path_along_best_axis_1e-16_ohm_m2": 16.0, "resistivity_times_mean_free_path_along_worst_axis_1e-16_ohm_m2": 17.6}, "structure": {"cell": {"a": 5.638, "c": 19.224}, "sites": [["Ca", "6c", 0, 0, 0.2898], ["Pt", "18h", 0.1593, 0.8407, 0.103], ["Al", "3a", 0, 0, 0], ["B", "3b", 0, 0, 0.5]], "relaxed_in": "r²SCAN", "starting_structure": "a calculated one from the Alexandria database"}, "ground_state": {"method": "r²SCAN", "program": "dft", "energy_above_hull_meV_per_atom": 91, "magnetic_order": "none"}, "notes_on_the_results": {"notes": ["The plasma frequency is 4.03 eV in the ab plane and 3.81 along c, with a root mean square of 3.96. On their own k-mesh, these sums have 0.40 states per eV and atom at the Fermi level.", "The resistivity times λ is 17.6 × 10⁻¹⁶ Ω m² in the ab plane and 16.0 along c, with a harmonic mean of 17.0."]}, "run_times": {"this_property": ["r²SCAN single point with band energies (10 atoms, 245 k-points, bands at 55 k-points): 25 s on 4 vCPUs (Intel Xeon).", "r²SCAN single point with band energies, 2 runs (10 atoms, 245 k-points): 12 s (bands at 165 k-points) and 12 s (bands at 320 k-points) on 16 vCPUs.", "BoltzTraP2, band interpolation and Boltzmann transport, 2 runs (10 atoms, 6 bands): 5 s (55 irreducible k-points) and 5 s (165 irreducible k-points) on 4 vCPUs (AMD EPYC).", "Together these used 8.7 vCPU-minutes."]}}